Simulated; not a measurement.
{"formula": "Sc4Hf2Sn3C3", "space_group": "C2/c", "property": "Bader charges", "method": {"name": "r²SCAN, with Bader's analysis of the density", "program": "our DFT code", "known_error": "In our tests on over 100 crystals, our DFT code's and VASP's mean charges of an element differed by 0.01 e in the median, and by about 0.3 e at most, in perchlorates, where our DFT code's match a calculation with all the electrons."}, "notes": ["A Bader charge is not an oxidation state: in a salt it's usually smaller, and in an alloy it also counts how the atoms share the space.", "Our own script averages the atoms' charges, and gives any maximum of the density on a bond between two like atoms of a non-metal or metalloid to those atoms.", "Electrons between the atoms, as in an electride, count as an atom's unless the density has a maximum there.", "The values leave out spin–orbit coupling.", "The remaining notes are on the crystal's structure and ground state.", "r²SCAN puts grey tin, the reference for Sn, about 0.1 eV per atom too far below white tin, the metal (against the real difference in Mehl et al., arXiv:2010.07168). So a metal's formation energy can be about 0.1 eV too high for each Sn atom, as our fit to measured intermetallics also finds, with a wide scatter. That changes its energy above the hull only where elemental Sn is a competing phase."], "values": {"mean_charges_e": {"Sc": 1.61, "Hf": 1.72, "Sn": -1.04, "C": -2.26}, "mean_basin_volumes_Å3": {"Sc": 10.8, "Hf": 14.1, "Sn": 31.0, "C": 16.7}}, "structure": {"cell": {"a": 10.081, "b": 5.823, "c": 15.011, "beta": 103}, "sites": [["Sc", "8f", 0.1113, 0.0786, 0.0842], ["Sc", "8f", 0.2195, 0.0863, 0.4158], ["Hf", "8f", 0.059, 0.4141, 0.9197], ["Sn", "4e", 0, 0.9091, 0.25], ["Sn", "8f", 0.1621, 0.4213, 0.249], ["C", "4c", 0.25, 0.25, 0], ["C", "8f", 0.0799, 0.2604, 0.5]], "relaxed_in": "r²SCAN", "starting_structure": "a calculated one from the Open Quantum Materials Database"}, "ground_state": {"method": "r²SCAN", "program": "our DFT code", "energy_above_hull_meV_per_atom": 30, "magnetic_order": "none"}, "run_times": {"this_property": ["Our DFT code, r²SCAN single point with Bader charges (24 atoms, 225 k-points): 24 s on 16 vCPUs (AMD EPYC)."]}}